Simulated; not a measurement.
{"formula": "NaBC6H3F5", "space_group": "P2_1", "property": "Seebeck coefficient against doping and temperature", "of": {"carriers": "electrons"}, "method": {"name": "Boltzmann equation at a constant relaxation time, on HSE06's bands with spin–orbit coupling, as our own script fitted them to its levels and r²SCAN's", "program": "The DFT code and BoltzTraP2 26.3.1", "known_error": "In our only tests with gaps over 1 eV in r²SCAN, on three oxides and TiCoSb, whose gaps reach 2.2 eV, it fell short of all 14 measured coefficients, typically by a third. Our checks add no k-points between the lines that a note describes, so a value can occasionally be off by several times what they show, above all where many bands cross near an edge, as in a supercell."}, "notes": ["Each mass is that of one parabolic band with as many electrons and the same conductivity or Seebeck coefficient.", "The values without an axis are for grains of all orientations side by side. In so low a symmetry the axes are the conductivity's principal ones, which are found anew at each doping and temperature.", "While one sign of carrier conducts, the coefficient depends on how the relaxation time changes with energy, and not on its length. The second set of values has scattering in proportion to the density of states, which in doped crystals missed measurements by more, nearly always falling short, and sometimes had the wrong sign.", "The highest power factor is sought among the dopings of 10¹⁷ to 10²¹ per cm³ that give the coefficient the carriers' own sign, and leave the Fermi level within 0.5 eV of the gap.", "Doping only moves the Fermi level in the static crystal's bands, which is crude at 10²¹ per cm³. Phonon drag and polarons are left out, and whether the crystal can be so doped or so heated isn't calculated.", "The remaining notes are on the crystal's structure and ground state.", "The gap in r²SCAN+rVV10 is typically 20 to 30% too narrow, by our tests."], "values": {"net_doping_per_cm3": [1e+18, 1e+19, 1e+20, 1e+21], "seebeck_coefficient_microvolt_per_K": {"300 K": [-444, -250, -90, -11], "600 K": [-532, -335, -152, -34], "900 K": [-584, -386, -197, -62]}, "seebeck_coefficient_with_scattering_by_density_of_states_microvolt_per_K": {"300 K": [-398, -206, -55, 37], "600 K": [-483, -287, -110, 21], "900 K": [-535, -338, -151, 0]}, "seebeck_coefficient_by_axis_microvolt_per_K": {"best conducting": {"300 K": [-446, -252, -94, -27], "600 K": [-539, -342, -160, -54], "900 K": [-590, -392, -201, -81]}, "second": {"300 K": [-445, -252, -94, 6], "600 K": [-539, -342, -161, -14], "900 K": [-597, -400, -212, -45]}, "third": {"300 K": [-440, -246, -78, -9], "600 K": [-512, -314, -122, -25], "900 K": [-551, -353, -158, -46]}}, "conductivity_over_relaxation_time_1e18_per_ohm_m_s": {"300 K": [0.04, 0.4, 3.7, 20], "600 K": [0.037, 0.37, 3.4, 19], "900 K": [0.032, 0.32, 3.0, 16]}, "conductivity_over_relaxation_time_by_axis_1e18_per_ohm_m_s": {"best conducting": {"300 K": [0.045, 0.45, 4.3, 31], "600 K": [0.043, 0.43, 4.1, 27], "900 K": [0.039, 0.39, 3.7, 23]}, "second": {"300 K": [0.042, 0.42, 4.0, 26], "600 K": [0.04, 0.4, 3.8, 24], "900 K": [0.036, 0.36, 3.5, 20]}, "third": {"300 K": [0.033, 0.32, 2.9, 4.8], "600 K": [0.028, 0.27, 2.4, 5.3], "900 K": [0.021, 0.21, 1.8, 5.4]}}, "fermi_level_above_the_conduction_band_bottom_eV": {"300 K": [-0.07, 0.0, 0.11, 0.45], "600 K": [-0.19, -0.07, 0.08, 0.4], "900 K": [-0.34, -0.16, 0.04, 0.35]}, "conductivity_mass_in_electron_masses": {"300 K": [0.7, 0.71, 0.76, 1.4], "600 K": [0.76, 0.77, 0.82, 1.5], "900 K": [0.87, 0.88, 0.94, 1.7]}, "seebeck_mass_in_electron_masses": {"300 K": [0.68, 0.68, 0.69, 0.38], "600 K": [0.67, 0.67, 0.67, 0.57], "900 K": [0.67, 0.67, 0.67, 0.7]}, "highest_power_factor_over_relaxation_time_1e10_W_per_m_K2_s": {"300 K": 3.3, "600 K": 7.9, "900 K": 12}, "doping_at_that_power_factor_per_cm3": {"300 K": 4e+19, "600 K": 1e+20, "900 K": 2e+20}, "seebeck_coefficient_at_that_power_factor_microvolt_per_K": {"300 K": -138, "600 K": -154, "900 K": -165}, "gap_of_these_bands_eV": 4.99}, "structure": {"cell": {"a": 4.5, "b": 6.14, "c": 12.531, "beta": 89.49}, "sites": [["Na", "2a", 0.2062, 0, 0.4115], ["B", "2a", 0.2924, 0.2337, 0.5954], ["C", "2a", 0.2518, 0.8872, 0.7214], ["C", "2a", 0.3204, 0.5354, 0.1425], ["C", "2a", 0.3299, 0.7601, 0.8084], ["C", "2a", 0.3765, 0.088, 0.6976], ["C", "2a", 0.4109, 0.6548, 0.23], ["C", "2a", 0.451, 0.3344, 0.1234], ["H", "2a", 0.0505, 0.1804, 0.5605], ["H", "2a", 0.2872, 0.4265, 0.6193], ["H", "2a", 0.4818, 0.212, 0.5246], ["F", "2a", 0.0331, 0.8066, 0.6577], ["F", "2a", 0.1119, 0.6101, 0.0774], ["F", "2a", 0.1947, 0.5712, 0.8284], ["F", "2a", 0.2746, 0.8501, 0.2444], ["F", "2a", 0.3685, 0.2152, 0.0404]], "relaxed_in": "r²SCAN+rVV10", "starting_structure": "a measured one from the Crystallography Open Database"}, "ground_state": {"method": "r²SCAN+rVV10", "program": "dft", "energy_above_hull_meV_per_atom": 727, "magnetic_order": "none"}, "notes_on_the_results": {"notes": ["The bands are r²SCAN's, corrected by a fit to HSE06's own levels at 38 k-points. Near the edges the fit misses a point that is left out of it by about 4 meV, on average.", "The bands have a gap of 4.99 eV, against a gap of 4.06 eV in r²SCAN with spin–orbit coupling.", "The sums count the calculated bands' states within 1.2 eV of the band edges, with BoltzTraP2's limit on the Fermi function's argument (fd._FD_XMAX) set to 60. For the second set, our script finds the mean squared velocity at each energy in bins of 0.005 meV, on up to eight randomly shifted k-meshes.", "BoltzTraP2 interpolated the bands from 1,242 k-points that symmetry leaves distinct, and misses further points near the edges by about 1 meV. The crystal's lattice planes lie up to 12.5 Å apart, so each k-point near a band edge was put on a line of 16 across the zone, at right angles to those planes. As a check, the sums were repeated with lines of half as many, and with a Fourier series that is smoother from one line to the next, each time with other random shifts. That changes the given tables of Seebeck coefficients and conductivities by 3% or less, with a coefficient's size taken as at least 86 μV/K and at most 500.", "The remaining notes are on the crystal's structure and ground state.", "Its volume ends 8% smaller than in the measured structure from which it began. The calculation leaves out thermal and zero-point expansion."]}, "run_times": {"this_property": ["r²SCAN single point (32 atoms, 30 k-points): 20 s on 4 vCPUs (AMD EPYC).", "r²SCAN single point (32 atoms, 112 k-points): 18 s on 16 vCPUs (AMD EPYC).", "r²SCAN single point with band energies, 2 runs (32 atoms, 30 k-points): 10 s (bands at 69 k-points) and 11 s (bands at 25 k-points) on 16 vCPUs (AMD EPYC).", "r²SCAN+SOC single point with band energies, 5 runs (32 atoms, 30 k-points): from 19 s (bands at 8 k-points) to 96 s (bands at 38 k-points) on 16 vCPUs, summing to 4.2 min.", "Gaussian-process model of a hybrid's correction to the bands, 3 runs: 1 s each on 4 vCPUs (AMD EPYC), summing to 3 s.", "HSE06+SOC single point with band energies, 3 runs (32 atoms, 18 k-points, light settings): from 1.9 min to 3.4 min (both of those: bands at 9 k-points) on 32 vCPUs, summing to 7.6 min.", "r²SCAN+SOC single point with band energies, 11 runs (32 atoms, 30 k-points): from 90 s to 3.4 min (both of those: bands at 102 k-points) on 16 vCPUs (Intel Xeon), summing to 29 min.", "BoltzTraP2, band interpolation and Boltzmann transport, 3 runs (32 atoms, 10 bands): from 19 s (626 irreducible k-points) to 33 s (1,242 irreducible k-points) on 4 vCPUs (AMD EPYC), summing to 83 s.", "Together these used 13 vCPU-hours."]}}